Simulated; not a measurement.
{"formula": "Cs3KNa2Bi2", "space_group": "P3m1", "property": "relaxed structure and formation energy", "method": {"name": "r²SCAN+rVV10", "program": "dft"}, "notes": ["A learned potential took the relaxation's first steps, and DFT finished it. No distortion of lower symmetry was looked for, except any that an order of spins or orbitals brings, so the crystal may be unstable against one.", "The hull is built from a list of measured and predicted phases of these elements, in the same method. Most of those were relaxed by a learned potential and then loosely by DFT, which in a few left the potential's cell as it was.", "Without spin–orbit coupling, which lowers free atoms of Tl, Pb, Bi and Po, the cohesive energy is too high.", "A label such as Cs1 counts that element's sites, in the structure's order.", "The formation energy is relative to bcc Cs, bcc K, bcc Na and rhombohedral Bi.", "Our list of phases has no other structure of this formula, so none was compared.", "Without spin–orbit coupling, the gap in r²SCAN+rVV10 of a compound of Pb, Bi or Po can be far wider than the real one, as it is in PbTe and Bi₂Te₃.", "With spin–orbit coupling a gap in r²SCAN+rVV10 is usually too narrow, so it needn't be nearer the real one than the gap without."], "caution": "Some of these results are doubtful; see the notes after them.", "values": {"formation_energy_eV_per_atom": -0.518, "energy_above_hull_meV_per_atom": 16, "cohesive_energy_eV_per_atom": 1.85, "band_gap_eV": 0.43, "gap_is_direct": true, "least_direct_gap_eV": 0.43, "density_g_per_cm3": 4.18, "volume_Å3_per_atom": 44.82, "magnetic_order": "none", "formation_energy_with_spin_orbit_eV_per_atom": -0.513, "band_gap_with_spin_orbit_eV": 0.0, "states_at_fermi_level_with_spin_orbit_per_eV_per_atom": null, "dimensions_of_bonding": 3, "is_polar": true, "nearest_neighbours_Å": {"Na–Bi": 3.36, "K–Na": 3.79, "Cs–Na": 3.89, "Cs–Bi": 3.9, "Cs–K": 3.95}, "neighbours": {"Cs1": "3 Na at 3.89 Å, 4 Bi (3 at 3.90 and 1 at 3.95 Å), 3 K at 3.96 Å and 1 Cs at 4.04 Å", "Cs2": "4 Bi (3 at 3.94 and 1 at 4.24 Å), 3 Na at 3.95 Å and 4 Cs (3 at 3.98 and 1 at 4.04 Å)", "Cs3": "1 K at 3.95 Å, 4 Bi (3 at 3.96 and 1 at 4.20 Å), 3 Cs at 3.98 Å and 3 Na at 4.01 Å", "K": "3 Na at 3.79 Å, 4 Bi (3 at 3.84 and 1 at 4.07 Å) and 4 Cs (1 at 3.95 and 3 at 3.96 Å)", "Na1": "3 Bi at 3.36 Å and 6 Cs (3 at 3.89 and 3 at 3.95 Å)", "Na2": "3 Bi at 3.36 Å, 3 K at 3.79 Å and 3 Cs at 4.01 Å", "Bi1": "3 Na at 3.36 Å, 3 K at 3.84 Å and 5 Cs (1 at 3.95, 3 at 3.96 and 1 at 4.24 Å)", "Bi2": "3 Na at 3.36 Å, 7 Cs (3 at 3.90, 3 at 3.94 and 1 at 4.20 Å) and 1 K at 4.07 Å"}, "lowest_mixture_of_other_formulas": [{"formula": "Cs3Bi", "space_group": "Fm-3m", "share_of_atoms": 0.5, "formation_energy_eV_per_atom": -0.538, "structure_is_from": "the Materials Project"}, {"formula": "KNa2Bi", "space_group": "Fm-3m", "share_of_atoms": 0.5, "formation_energy_eV_per_atom": -0.53, "structure_is_from": "the Materials Project"}], "energy_above_that_mixture_meV_per_atom": 16}, "structure": {"cell": {"a": 5.819, "c": 12.228}, "sites": [["Cs", "1a", 0, 0, 0], ["Cs", "1a", 0, 0, 0.3305], ["Cs", "1b", "1/3", "2/3", 0.5056], ["K", "1b", "1/3", "2/3", 0.8288], ["Na", "1c", "2/3", "1/3", 0.1606], ["Na", "1c", "2/3", "1/3", 0.6844], ["Bi", "1a", 0, 0, 0.6768], ["Bi", "1b", "1/3", "2/3", 0.1618]], "relaxed_in": "r²SCAN+rVV10", "before_relaxation": {"source": "a calculated one from the Open Quantum Materials Database", "space_group": "P3m1", "cell": {"a": 5.854, "c": 12.566}, "sites": [["Cs", "1a", 0, 0, 0], ["Cs", "1a", 0, 0, 0.3303], ["Cs", "1b", "1/3", "2/3", 0.5086], ["K", "1b", "1/3", "2/3", 0.8239], ["Na", "1c", "2/3", "1/3", 0.1655], ["Na", "1c", "2/3", "1/3", 0.6827], ["Bi", "1a", 0, 0, 0.6781], ["Bi", "1b", "1/3", "2/3", 0.1642]]}}, "notes_on_the_results": {"notes": ["The values with spin–orbit coupling rest on a further run, with no atom moved. All the others leave it out. Its states at the Fermi level have no value with spin–orbit coupling, since the mesh of k-points doesn't resolve so few.", "With a gap as narrow as this crystal's, r²SCAN+rVV10 can put the wrong valley lowest, as it does in Ge.", "No moments survive from a start with parallel spins.", "The band gap is direct, at Γ.", "With spin–orbit coupling any gap is at most 0.02 eV."], "on_the_method": {"known_error": "On compounds with a large volume per atom in our tests, it missed measured formation enthalpies by 0.06 eV per atom and volumes by 1.7% on average. Its competing phases and elements may have used any of our builds. Put on one zero, their energies agreed within 0.13 meV per atom in nine of ten, but about one magnetic run in fifty ended in another state."}}, "run_times": {"relaxation_and_ground_state": ["The learned potential PET-MAD, first guess at the structure, which DFT may not use (8 atoms): 12 s on 4 vCPUs (AMD EPYC).", "r²SCAN+rVV10 single point, 2 runs (8 atoms): 19 s (50 k-points) and 25 s (36 k-points, spin-polarised) on 4 vCPUs (Intel Xeon).", "r²SCAN+rVV10 relaxation, 2 runs (8 atoms): 6 s (75 k-points, 6 steps) and 9 s (144 k-points, 4 steps) on 16 vCPUs (AMD EPYC).", "r²SCAN+rVV10 single point with band energies (8 atoms, 81 k-points, bands at 76 k-points): 13 s on 16 vCPUs (Intel Xeon).", "r²SCAN+rVV10 single point with band energies (8 atoms, 81 k-points, bands at 4 k-points): 20 s on 4 vCPUs (Intel Xeon).", "r²SCAN+rVV10+SOC single point with band energies (8 atoms, 50 k-points, bands at 9 k-points): 19 s on 16 vCPUs (Intel Xeon).", "r²SCAN+rVV10+SOC single point with density of states (8 atoms, 75 k-points, 600-point k-mesh for the density of states): 79 s on 16 vCPUs (Intel Xeon).", "Together these used 39 vCPU-minutes."]}}